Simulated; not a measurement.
{"material": "ZrO2 with Sc on 6.25% of the cation sites and compensating vacancies on 1.56% of the O sites, as a (111) film at +2% biaxial strain", "wanted": "its permittivity, stiffness and piezoelectric constants", "series": ["Fluorite oxides with 2 Sc on cation sites and 1 anion vacancy, in a cell of 32 formula units, as a (111) film at +2% strain: the host changes", "ZrO2 with 2 X on cation sites and 1 anion vacancy, in a cell of 32 formula units, as a (111) film at +2% strain: the element X changes", "ZrO2 with 2 Sc on cation sites and 1 anion vacancy, in a cell of 32 formula units, as a (111) film: the strain changes", "ZrO2 with 2n Sc on cation sites and n anion vacancies, in a cell of 32 formula units, as a (111) film at +2% strain: the number n changes"], "method": "Plane-wave PAW DFT in our DFT code, at 0 K, in a neutral periodic cell of 32 formula units, Zr30Sc2O63, with a smooth cutoff centred at 570 eV (510 in HSE06). Structures were searched with the learned potential PET-MAD, and relaxed on the forces of r²SCAN+rVV10. The cations are in one fixed quasi-random arrangement. Vacancies and guest anions are on the lowest sites that a search of each stress-free phase found. The search for the tetragonal phase leans against forms in which Hf and Zr lose their eighth bond, so such a form can lie lower. The film is a bulk cell with no surfaces, whose plane is held at this strain from the same composition's stress-free polar phase (positive is tensile). It can stretch and shear out of that plane. The other phases are clamped to that plane, each in the lowest of the orientations that fit it best. One that wasn't found may last in an orientation that fits less well. Values in r²SCAN, PBEsol and LDA are each relaxed again in that functional, on its own lattice. Gaps are between the last filled and the first empty level on four k-points that include Γ, after a search for lower electronic states, and HSE06's are on the r²SCAN+rVV10 structures. Optical permittivities and Born charges are by perturbation theory, on k-points that our DFT code refines. The ions' harmonic response, the stiffness and the Berry phases are by finite differences on the k-point (¼, ¼, ¼).", "definitions": "Permittivities are relative and at fixed strain, stiffnesses are at fixed field, and piezoelectric constants are the proper ones. All are those of one domain, with no part from moving walls, hopping defects or a change of phase. Axes 1, 2 and 3 are x, y and z, which lie along or near each cell's a, b and c. In the polar phase a is the long axis, and c points along the polarisation as counted from the fluorite structure. The tetragonal phase has a cell like the fluorite's, and its fourfold axis is that of its largest shift, which is usually a. d33f is along the normal of the film, with the plane across it clamped. A mean is a third of the trace. Stiffnesses are the slopes of the stress in the strained state, and C13 is that of σ3. The effective polar frequency is that at which one vibration with all the Born charges' strength would give the ions' part of the permittivity. The shifts are means along axis 3, for a field or a strain along it, and linearity is tested only there. Coordinations are Hoppe's effective ones.", "known_errors": ["Mean errors of r²SCAN+rVV10 against measurements at room temperature, with marks that were set beforehand: monoclinic and polar fluorites' static permittivity, 17% on 4 values (mark 25%); bulk yttria-stabilised zirconia's static permittivity, 21% on 4 values (mark 20%) and 44% on 1 change with doping, which misses; doped tetragonal and cubic films' static permittivity, 41% on 6 values (mark 25%), which misses; yttria-stabilised zirconia's optical permittivity, 9% on 1 value (mark 10%).", "For HfO2 and its alloys alone, the sizes were off by these amounts: static permittivity −31 to +145% (8 values).", "For ZrO2 and its alloys alone, the sizes were off by these amounts: static permittivity −11 to +27% (6 values); optical permittivity +9% (1 value).", "Laboratories differ by up to about half on these permittivities. Stiffnesses, piezoelectric constants, strained films and uncompensated vacancies weren't checked against measurements.", "Against denser k-meshes, in one or two doped cells, the semilocal permittivities, stiffnesses and e33 moved by 0.2% at most, and the shears' e by under 2%, but the one k-point splits tetragonal HfO2's two equal principal values by up to 6%.", "In 16 polar cells VASP, along our DFT code's patterns of shifts, differed on average by 2.9% in the ions' part of ε33, 3.7% in e33 and 0.6% in C33.", "In 3 doped hafnias, the standard deviation between two or three quasi-random arrangements was 0 to 2% in the monoclinic phase's mean static permittivity, 1 to 5% in the polar one's, 18 to 39% in the tetragonal one's and 7 to 43% in e33.", "In 5 doped zirconias, the standard deviation between two or three quasi-random arrangements was 0 to 1% in the monoclinic phase's mean static permittivity, 1 to 10% in the polar one's, 2 to 7% in the tetragonal one's and 3 to 32% in e33."], "doubts": ["Some of these results are doubtful; see the notes after them."], "phases": {"polar orthorhombic (Pca2₁)": {"mean_static_permittivity": {"r²SCAN+rVV10": 28.5, "r²SCAN": 29.7, "PBEsol": 30.2, "LDA": 28.0}, "static_permittivity_normal_to_the_film": {"r²SCAN+rVV10": 27.4, "r²SCAN": 28.4, "PBEsol": 28.9, "LDA": 27.5}, "static_permittivity_11_22_33": {"r²SCAN+rVV10": [22.2, 29.6, 33.9], "r²SCAN": [22.5, 31.2, 35.5], "PBEsol": [23.6, 31.8, 35.1], "LDA": [22.3, 29.2, 32.5]}, "mean_optical_permittivity": {"r²SCAN+rVV10": 4.99, "r²SCAN": 4.96, "PBEsol": 5.44, "LDA": 5.43}, "e33_C_per_m2": {"r²SCAN+rVV10": -1.33, "r²SCAN": -1.35, "PBEsol": -1.29, "LDA": -1.31}, "e31_C_per_m2": {"r²SCAN+rVV10": -2.26, "r²SCAN": -2.85, "PBEsol": -2.16, "LDA": -1.33}, "e32_C_per_m2": {"r²SCAN+rVV10": -2.02, "r²SCAN": -2.16, "PBEsol": -1.94, "LDA": -1.7}, "e15_C_per_m2": {"r²SCAN+rVV10": -0.31, "r²SCAN": -0.4, "PBEsol": -0.32, "LDA": -0.17}, "e24_C_per_m2": {"r²SCAN+rVV10": 0.8, "r²SCAN": 0.77, "PBEsol": 0.85, "LDA": 0.91}, "d33f_pm_per_V": {"r²SCAN+rVV10": 1.16, "r²SCAN": 1.23, "PBEsol": 1.52, "LDA": 2.01}, "C11_C22_C33_GPa": {"r²SCAN+rVV10": [293, 365, 372], "r²SCAN": [258, 360, 368], "PBEsol": [286, 353, 359], "LDA": [334, 376, 378]}, "C23_C13_C12_GPa": {"r²SCAN+rVV10": [115, 80, 107], "r²SCAN": [111, 66, 90], "PBEsol": [113, 82, 106], "LDA": [124, 104, 131]}, "C44_C55_C66_GPa": {"r²SCAN+rVV10": [72, 57, 93], "r²SCAN": [70, 47, 87], "PBEsol": [68, 54, 89], "LDA": [71, 64, 98]}, "gap_eV": {"r²SCAN+rVV10": 3.86, "r²SCAN": 3.94, "PBEsol": 3.48, "LDA": 3.45, "HSE06": 5.0}, "lattice_constants_A": {"r²SCAN+rVV10": [5.303, 5.096, 5.13], "r²SCAN": [5.32, 5.107, 5.142], "PBEsol": [5.288, 5.085, 5.117], "LDA": [5.239, 5.05, 5.078]}, "what_explains_them_in_r²SCAN+rVV10": {"angles_deg": [91.5, 91.4, 91.4], "volume_per_cation_site_A3": 34.63, "density_g_per_cm3": 5.746, "by_element": {"Sc": {"coordination": 6.0, "bond_A": 2.142, "bader_charge_e": 2.12, "mean_born_charge_e": 3.95, "shift_against_O_pm_per_MV_per_cm": 1.58, "shift_against_O_pm_per_percent_of_strain": -1.54}, "Zr": {"coordination": 6.5, "bond_A": 2.15, "bader_charge_e": 2.69, "mean_born_charge_e": 5.34, "shift_against_O_pm_per_MV_per_cm": 1.22, "shift_against_O_pm_per_percent_of_strain": -0.98}, "O": {"coordination": 3.3, "bond_A": 2.15, "bader_charge_e": -1.35, "mean_born_charge_e": -2.67}}, "mean_stress_in_the_plane_GPa": 5.8, "anions'_mean_polar_shift_A": 0.242, "vacancies'_and_guest_anions'_sites": [{"what": "anion vacancy", "bonded_sites": ["Sc", "Zr", "Zr"], "nearest_dopant_A": 2.1}], "effective_polar_frequency_per_cm": 277, "ions'_part_of_the_permittivity_33": {"linear": 28.9, "between fields of ±1 MV/cm": 28.9}, "with_the_ions_clamped": {"e33_C_per_m2": 0.59, "C33_GPa": 409}, "ions'_part_of_e33_C_per_m2": {"linear": -1.92, "between strains of ±0.5%": -1.92}}}, "tetragonal (P4₂/nmc)": {"orientation": "It has its fourfold axis at about 55° to the film's normal.", "mean_static_permittivity": {"r²SCAN+rVV10": 33.7, "r²SCAN": 33.9, "PBEsol": 34.5, "LDA": 34.0}, "static_permittivity_normal_to_the_film": {"r²SCAN+rVV10": 27.6, "r²SCAN": 27.6, "PBEsol": 28.3, "LDA": 27.8}, "static_permittivity's_principal_values": {"r²SCAN+rVV10": [19.8, 34.1, 47.1], "r²SCAN": [19.8, 33.0, 48.9], "PBEsol": [21.2, 34.1, 48.2], "LDA": [21.1, 35.1, 45.9]}, "mean_optical_permittivity": {"r²SCAN+rVV10": 4.99, "r²SCAN": 4.95, "PBEsol": 5.43, "LDA": 5.44}, "gap_eV": {"r²SCAN+rVV10": 4.28, "r²SCAN": 4.28, "PBEsol": 3.83, "LDA": 3.88, "HSE06": 5.43}, "lattice_constants_A": {"r²SCAN+rVV10": [5.23, 5.107, 5.125], "r²SCAN": [5.248, 5.12, 5.135], "PBEsol": [5.209, 5.097, 5.113], "LDA": [5.159, 5.059, 5.077]}, "share_of_Hf_and_Zr_with_eight_bonds_of_those_that_vacancies_allow": {"r²SCAN+rVV10": 0.57, "r²SCAN": 0.46, "PBEsol": 0.5, "LDA": 0.69}, "what_explains_them_in_r²SCAN+rVV10": {"angles_deg": [91.4, 92.3, 92.1], "volume_per_cation_site_A3": 34.16, "density_g_per_cm3": 5.826, "by_element": {"Sc": {"coordination": 5.6, "bond_A": 2.105, "bader_charge_e": 2.11, "mean_born_charge_e": 3.9, "shift_against_O_pm_per_MV_per_cm": 1.68}, "Zr": {"coordination": 6.5, "bond_A": 2.149, "bader_charge_e": 2.69, "mean_born_charge_e": 5.35, "shift_against_O_pm_per_MV_per_cm": 1.49}, "O": {"coordination": 3.3, "bond_A": 2.147, "bader_charge_e": -1.35, "mean_born_charge_e": -2.67}}, "mean_stress_in_the_plane_GPa": 2.7, "anions'_mean_tetragonal_shift_along_a_b_c_A": [0.28, 0.01, 0.01], "vacancies'_and_guest_anions'_sites": [{"what": "anion vacancy", "bonded_sites": ["Sc", "Zr", "Zr", "Zr"], "nearest_dopant_A": 2.1}], "effective_polar_frequency_per_cm": 251, "ions'_part_of_the_permittivity_33": {"linear": 36.0, "between fields of ±1 MV/cm": 36.3}}}, "monoclinic (P2₁/c)": {"orientation": "It has its long axis (when stress-free) at about 55° to the film's normal, its twofold axis at about 55° to the film's normal and the normal within its obtuse angle.", "mean_static_permittivity": {"r²SCAN+rVV10": 20.9, "r²SCAN": 21.3, "PBEsol": 21.8, "LDA": 20.5}, "static_permittivity_normal_to_the_film": {"r²SCAN+rVV10": 21.7, "r²SCAN": 22.0, "PBEsol": 22.4, "LDA": 21.0}, "static_permittivity's_principal_values": {"r²SCAN+rVV10": [18.2, 22.0, 22.6], "r²SCAN": [18.1, 22.6, 23.1], "PBEsol": [18.5, 23.1, 23.7], "LDA": [17.8, 21.4, 22.3]}, "mean_optical_permittivity": {"r²SCAN+rVV10": 4.98, "r²SCAN": 4.95, "PBEsol": 5.42, "LDA": 5.41}, "gap_eV": {"r²SCAN+rVV10": 3.86, "r²SCAN": 3.96, "PBEsol": 3.48, "LDA": 3.41, "HSE06": 5.0}, "lattice_constants_A": {"r²SCAN+rVV10": [5.132, 5.338, 4.98], "r²SCAN": [5.153, 5.348, 4.992], "PBEsol": [5.12, 5.33, 4.964], "LDA": [5.07, 5.295, 4.928]}, "what_explains_them_in_r²SCAN+rVV10": {"angles_deg": [90.4, 95.2, 90.6], "volume_per_cation_site_A3": 33.97, "density_g_per_cm3": 5.858, "by_element": {"Sc": {"coordination": 6.2, "bond_A": 2.13, "bader_charge_e": 2.11, "mean_born_charge_e": 3.92, "shift_against_O_pm_per_MV_per_cm": 0.57}, "Zr": {"coordination": 6.6, "bond_A": 2.138, "bader_charge_e": 2.68, "mean_born_charge_e": 5.29, "shift_against_O_pm_per_MV_per_cm": 0.62}, "O": {"coordination": 3.4, "bond_A": 2.135, "bader_charge_e": -1.34, "mean_born_charge_e": -2.64}}, "mean_stress_in_the_plane_GPa": -1.5, "vacancies'_and_guest_anions'_sites": [{"what": "anion vacancy", "bonded_sites": ["Sc", "Zr", "Zr"], "nearest_dopant_A": 2.0}], "effective_polar_frequency_per_cm": 339, "ions'_part_of_the_permittivity_33": {"linear": 17.0, "between fields of ±1 MV/cm": 17.0}}}}, "changes": {"from": "ZrO2 with Sc on 6.25% of the cation sites and compensating vacancies on 1.56% of the O sites, as a (111) film at 0% biaxial strain", "the polar phase's static permittivity normal to the film": {"r²SCAN+rVV10": 2.9, "r²SCAN": 3.2, "PBEsol": 3.1, "LDA": 3.2, "methods_agree_on_the_sign": "yes"}, "the polar phase's e33, in C/m²": {"r²SCAN+rVV10": 0.02, "r²SCAN": -0.17, "PBEsol": -0.01, "LDA": 0.18, "methods_agree_on_the_sign": "no"}, "the polar phase's d33 with its plane clamped, in pm/V": {"r²SCAN+rVV10": 2.66, "r²SCAN": 2.8, "PBEsol": 2.87, "LDA": 3.09, "methods_agree_on_the_sign": "yes"}, "the tetragonal phase's static permittivity normal to the film, with its fourfold axis at about 55° to the film's normal": {"r²SCAN+rVV10": -16.0, "r²SCAN": -21.8, "PBEsol": -17.7, "LDA": -9.3, "methods_agree_on_the_sign": "yes"}}, "r²SCAN+rVV10_structure_of_the_polar_phase": {"cell_A": [[10.605, -0.132, -0.132], [-0.126, 10.19, -0.132], [-0.126, -0.132, 10.259]], "fractional_positions": {"Sc": "0.9833 0.9937 0.9964; 0.7796 0.4730 0.7375", "Zr": "0.9839 0.9897 0.5036; 0.0120 0.7564 0.7530; 0.0151 0.7589 0.2477; 0.9819 0.4914 0.9981; 0.9859 0.4915 0.4980; 0.0155 0.2554 0.7516; 0.0141 0.2552 0.2439; 0.7659 0.9915 0.7497; 0.7690 0.9974 0.2543; 0.7429 0.7680 0.0165; 0.7361 0.7558 0.5024; 0.7661 0.4950 0.2526; 0.7376 0.2572 0.0019; 0.7358 0.2560 0.4989; 0.4856 0.9899 0.9962; 0.4842 0.9944 0.4969; 0.4928 0.7611 0.7362; 0.5119 0.7571 0.2479; 0.4881 0.4898 0.0034; 0.4888 0.4889 0.5042; 0.5167 0.2595 0.7500; 0.5142 0.2578 0.2474; 0.2601 0.9977 0.7509; 0.2650 0.9951 0.2483; 0.2338 0.7589 0.0020; 0.2317 0.7594 0.5003; 0.2677 0.4931 0.7538; 0.2661 0.4944 0.2522; 0.2342 0.2582 0.0040; 0.2343 0.2585 0.5001", "O": "0.8548 0.8558 0.8757; 0.8841 0.8563 0.6274; 0.8612 0.8595 0.3772; 0.8858 0.8620 0.1295; 0.9141 0.5998 0.8308; 0.8228 0.5921 0.5701; 0.9336 0.5955 0.3253; 0.8189 0.5975 0.0776; 0.8680 0.3496 0.8730; 0.8899 0.3556 0.6225; 0.8599 0.3597 0.3731; 0.8871 0.3643 0.1245; 0.9324 0.0903 0.8196; 0.8161 0.0903 0.5738; 0.9331 0.0969 0.3316; 0.8212 0.1002 0.0823; 0.6096 0.8581 0.8747; 0.6298 0.8921 0.6246; 0.6104 0.8907 0.3752; 0.6376 0.8986 0.1255; 0.5819 0.6491 0.5949; 0.6802 0.6575 0.3264; 0.5765 0.6572 0.0753; 0.6172 0.3963 0.8747; 0.6381 0.3868 0.6230; 0.6118 0.3929 0.3752; 0.6372 0.3918 0.1255; 0.6784 0.1494 0.8289; 0.5692 0.1574 0.5752; 0.6793 0.1574 0.3239; 0.5686 0.1578 0.0726; 0.3550 0.8607 0.8701; 0.3794 0.8670 0.6195; 0.3592 0.8599 0.3708; 0.3900 0.8607 0.1209; 0.4419 0.5973 0.8327; 0.3297 0.6071 0.5889; 0.4333 0.5983 0.3352; 0.3238 0.5978 0.0811; 0.3646 0.3595 0.8762; 0.3886 0.3628 0.6272; 0.3617 0.3620 0.3773; 0.3864 0.3603 0.1274; 0.4343 0.0912 0.8227; 0.3176 0.0977 0.5744; 0.4326 0.0965 0.3257; 0.3219 0.0933 0.0723; 0.1098 0.8905 0.8759; 0.1326 0.8935 0.6252; 0.1112 0.8928 0.3767; 0.1397 0.8882 0.1276; 0.1780 0.6534 0.8267; 0.0721 0.6568 0.5775; 0.1806 0.6556 0.3273; 0.0700 0.6566 0.0746; 0.1143 0.3951 0.8758; 0.1399 0.3955 0.6246; 0.1114 0.3909 0.3737; 0.1372 0.3948 0.1248; 0.1824 0.1609 0.8244; 0.0697 0.1580 0.5750; 0.1823 0.1582 0.3217; 0.0725 0.1582 0.0737"}}, "notes_on_the_results": {"doubts": ["In every method the tetragonal cell has distorted with the cell's own period, and only 46 to 69% of the Hf and Zr that could have eight bonds keep them. That can halve its permittivity."]}, "run_times": ["one phase's search with PET-MAD, and its r²SCAN+rVV10 relaxations in our DFT code, 6 runs (95 atoms): 505 to 1,779 s each on 4 vCPUs (AMD EPYC).", "one phase's r²SCAN+rVV10 relaxations in our DFT code as a clamped film, with starts and steps from PET-MAD, 3 runs (95 atoms): 227 to 602 s each on 8 vCPUs (AMD EPYC, Intel Xeon).", "r²SCAN+rVV10 relaxations and responses to fields and strains, for 3 phases, in our DFT code (95 atoms): 2,598 s on 16 vCPUs (AMD EPYC).", "the phases relaxed again in r²SCAN, in our DFT code, with steps from PET-MAD (95 atoms): 344 s on 8 vCPUs (Intel Xeon).", "r²SCAN relaxations and responses to fields and strains, for 3 phases, in our DFT code (95 atoms): 2,045 s on 16 vCPUs (Intel Xeon).", "the phases relaxed again in PBEsol, in our DFT code, with steps from PET-MAD (95 atoms): 317 s on 8 vCPUs (Intel Xeon).", "PBEsol relaxations and responses to fields and strains, for 3 phases, in our DFT code (95 atoms): 1,307 s on 16 vCPUs (Intel Xeon).", "the phases relaxed again in LDA, in our DFT code, with steps from PET-MAD (95 atoms): 337 s on 8 vCPUs (Intel Xeon).", "LDA relaxations and responses to fields and strains, for 3 phases, in our DFT code (95 atoms): 1,875 s on 16 vCPUs (Intel Xeon).", "HSE06 single points in our DFT code, with a search for lower electronic states (95 atoms): 1,470 s on 16 vCPUs (Intel Xeon)."]}